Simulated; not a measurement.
{"formula": "KCdSnBr5", "space_group": "C2/c", "property": "Mössbauer parameters", "of": {"nucleus": "119Sn"}, "method": {"name": "r²SCAN+rVV10", "program": "dft", "known_error": "In our tests its isomer shifts missed 27 measured ones by 0.12 mm/s on average, and its splittings were typically a quarter off, and too large for tin(II)."}, "notes": ["The parameters are for atoms at rest. Velocities are for the γ ray of 23.87 keV. The splitting has the sign of eQVzz, for the excited level's tabulated quadrupole moment Q of −132 mb (Stone, IAEA, INDC(NDS)-0833, 2021).", "The isomer shift is against CaSnO₃ or SnO₂, from the density at the nucleus by a straight line that is fitted to the measured shifts of 27 sites. How well it ranks similar crystals hasn't been tested.", "Spin–orbit coupling is left out, which can move the gradients at and beside Sn. In our tests it moved some heavy elements' by next to nothing, and Bi's in Bi₂Se₃ by over half.", "The remaining notes are on the crystal's structure and ground state.", "The gap of a halide in r²SCAN+rVV10 is typically 25 to 35% too narrow, by our tests."], "structure": {"cell": {"a": 9.45, "b": 12.702, "c": 10.332, "beta": 113.09}, "sites": [["K", "4e", 0, 0.3541, 0.25], ["Cd", "4e", 0, 0.6817, 0.25], ["Sn", "4a", 0, 0, 0], ["Br", "4e", 0, 0.0991, 0.25], ["Br", "8f", 0.1363, 0.2091, 0.6205], ["Br", "8f", 0.1757, 0.4392, 0.9569]], "relaxed_in": "r²SCAN+rVV10", "starting_structure": "a calculated one from the Alexandria database"}, "values": {"sites": {"Sn": {"isomer_shift_mm_per_s": 4.23, "quadrupole_splitting_mm_per_s": 0.65, "Vzz_1e21_V_per_m2": -7.88, "asymmetry": 0.14, "Vzz_axis": "towards a neighbouring Br"}}}, "ground_state": {"method": "r²SCAN+rVV10", "program": "dft", "energy_above_hull_meV_per_atom": 77, "magnetic_order": "none"}, "notes_on_the_results": {"notes": ["By Löwdin's projections, Sn's valence shell holds 1.96 s and 1.43 p electrons, of which the p orbital along the axis of Vzz holds 0.52 electrons, and the two across it 0.46 each on average. These counts move charge from anions to cations, so they compare only between sites with like neighbours, and to about 0.03 electron. In our tests an imbalance of under 0.2 electron followed the gradient poorly. In a few test crystals an s electron was worth about +3.6 mm/s of shift, and a p electron −0.4."]}, "run_times": {"this_property": ["r²SCAN+rVV10 single point with electric field gradients (16 atoms, 84 k-points): 31 s on 16 vCPUs (Intel Xeon).", "r²SCAN+rVV10 single point (16 atoms, 84 k-points): 42 s on 16 vCPUs (Intel Xeon).", "Together these used 19 vCPU-minutes."]}}